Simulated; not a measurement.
{"formula": "Sc6SbP2Se3", "space_group": "C2/m", "property": "Mössbauer parameters", "of": {"nucleus": "121Sb"}, "method": {"name": "r²SCAN", "program": "dft", "known_error": "In our tests its isomer shifts missed 16 measured ones by 0.5 mm/s on average, and its quadrupole couplings missed 83 measured ones of various elements, three of them Sb's, by 10% in the median."}, "notes": ["The parameters are for atoms at rest. Velocities are for the γ ray of 37.13 keV. The coupling is eQVzz, for the ground level's tabulated quadrupole moment Q of −543 mb (Stone, IAEA, INDC(NDS)-0833, 2021).", "The isomer shift is against InSb, from the density at the nucleus by a straight line that is fitted to the measured shifts of 16 sites. In our tests that line put InSb itself at +0.47 mm/s, and not at zero. How well it ranks similar crystals hasn't been tested.", "Spin–orbit coupling is left out, which can move the gradients at and beside Sb. In our tests it moved some heavy elements' by next to nothing, and Bi's in Bi₂Se₃ by over half."], "values": {"sites": {"Sb": {"isomer_shift_mm_per_s": 1.45, "quadrupole_coupling_mm_per_s": 0.68, "Vzz_1e21_V_per_m2": -1.55, "asymmetry": 0.09, "Vzz_axis": "at 43° to its shortest bond (to Sc)"}}}, "structure": {"cell": {"a": 16.967, "b": 3.856, "c": 7.832, "beta": 103.49}, "sites": [["Sc", "4i", 0.1732, 0, 0.1129], ["Sc", "4i", 0.1744, 0, 0.5722], ["Sc", "4i", 0.4899, 0, 0.7339], ["Sb", "2a", 0, 0, 0], ["P", "4i", 0.3318, 0, 0.6619], ["Se", "2c", 0, 0, 0.5], ["Se", "4i", 0.3363, 0, 0.1657]], "relaxed_in": "r²SCAN", "starting_structure": "a calculated one from the Alexandria database"}, "ground_state": {"method": "r²SCAN", "program": "dft", "energy_above_hull_meV_per_atom": 39, "magnetic_order": "none"}, "notes_on_the_results": {"notes": ["By Löwdin's projections, Sb's valence shell holds 1.56 s and 4.08 p electrons, of which the p orbital along the axis of Vzz holds 1.37 electrons, and the two across it 1.36 each on average. These counts move charge from anions to cations, so they compare only between sites with like neighbours, and to about 0.03 electron. In our tests an imbalance of under 0.2 electron followed the gradient poorly. In a few test crystals an s electron was worth about −19 mm/s of shift, and a p electron +1."]}, "run_times": {"this_property": ["r²SCAN single point with electric field gradients, 2 runs (12 atoms): 17 s (405 k-points) and 28 s (864 k-points) on 16 vCPUs (AMD EPYC).", "r²SCAN single point (12 atoms, 405 k-points): 20 s on 16 vCPUs (AMD EPYC).", "Together these used 17 vCPU-minutes."]}}